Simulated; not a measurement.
{"formula": "RbK3Cl4", "space_group": "Pm-3m", "property": "band gap", "method": {"name": "HSE06, without phonons or spin–orbit coupling, but for the values that name the coupling", "program": "dft"}, "structure": {"cell": {"a": 6.326}, "sites": [["Rb", "1a", 0, 0, 0], ["K", "3c", 0, 0.5, 0.5], ["Cl", "1b", 0.5, 0.5, 0.5], ["Cl", "3d", 0.5, 0, 0]], "relaxed_in": "r²SCAN+rVV10", "starting_structure": "a calculated one from the Alexandria database"}, "values": {"band_gap_eV": 6.47, "gap_type": "direct", "valence_top_at": "Γ", "conduction_bottom_at": "Γ", "least_direct_gap_eV": 6.47, "band_gap_with_spin_orbit_eV": 6.42}, "ground_state": {"method": "r²SCAN+rVV10", "program": "dft", "energy_above_hull_meV_per_atom": 10, "band_gap_eV": 5.67, "magnetic_order": "none"}, "notes_on_the_results": {"notes": ["The gap with spin–orbit coupling is HSE06's, less the 0.05 eV that the coupling takes from the gap in r²SCAN on this structure."], "on_the_method": {"known_error": "In our tests on 19 halides to which it gave over 6 eV, HSE06 was 2 eV narrower than the measured gap on average."}}, "run_times": {"this_property": ["HSE06 single point with band energies (8 atoms, 3×3×3 k-mesh, bands at 3 k-points): 21 s on 16 vCPUs (Intel Xeon).", "r²SCAN single point, 2 runs (8 atoms): 6 s (54 k-points) and 9 s (256 k-points) on 4 vCPUs (Intel Xeon).", "r²SCAN single point with band energies, 2 runs (8 atoms, 54 k-points): 7 s (bands at 2 k-points) and 14 s (bands at 19 k-points) on 4 vCPUs (Intel Xeon).", "r²SCAN+SOC single point with band energies (8 atoms, 54 k-points, with a search for the band edges over many further k-points): 9 s on 16 vCPUs (Intel Xeon).", "Together these used 10 vCPU-minutes.", "Of these, the runs added for a study of the band edges with spin–orbit coupling (methods run: r²SCAN, r²SCAN+SOC) used 4.8 vCPU-minutes.", "A calculation may also rest on runs that weren't added for it."]}}